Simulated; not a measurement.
{"formula": "Sr3Mg3Sn8", "space_group": "Immm", "property": "plasma frequency and Fermi velocity", "method": {"name": "r²SCAN", "program": "The DFT code and BoltzTraP2 26.3.1", "known_error": "In our tests on 28 metals, its plasma frequencies missed the measured ones by 13% in the median and were mostly too high, most of all in the magnets Fe and FeSn, at 1.7 and 2.6 times the measured."}, "notes": ["BoltzTraP2 interpolated the bands from 1642 irreducible k-points. The sums over the Fermi surface are at 300 K, without spin–orbit coupling. The plasma frequency is Drude's, unscreened. All electrons are taken to have one mean free path λ, which isn't calculated. Correlations that make electrons heavier are left out.", "The remaining notes are on the crystal's structure and ground state.", "r²SCAN puts grey tin, the reference for Sn, about 0.1 eV per atom too far below white tin, the metal (against the real difference in Mehl et al., arXiv:2010.07168). So a metal's formation energy can be about 0.1 eV too high for each Sn atom, as our fit to measured intermetallics also finds, with a wide scatter. That changes its energy above the hull only where elemental Sn is a competing phase."], "structure": {"cell": {"a": 4.495, "b": 11.629, "c": 15.639}, "sites": [["Sr", "2a", 0, 0, 0], ["Sr", "4i", 0, 0, 0.2929], ["Mg", "2d", 0.5, 0, 0.5], ["Mg", "4h", 0, 0.2026, 0.5], ["Sn", "8l", 0, 0.3043, 0.1342], ["Sn", "8l", 0, 0.3618, 0.3487]], "relaxed_in": "r²SCAN", "starting_structure": "a calculated one from the Alexandria database"}, "values": {"plasma_frequency_eV": 4.34, "rms_fermi_velocity_1e5_m_per_s": 7.5, "resistivity_times_mean_free_path_1e-16_ohm_m2": 20.6, "lowest_plasma_frequency_eV": 3.48, "highest_plasma_frequency_eV": 4.96, "resistivity_times_mean_free_path_along_best_axis_1e-16_ohm_m2": 17.2, "resistivity_times_mean_free_path_along_worst_axis_1e-16_ohm_m2": 27.9}, "ground_state": {"method": "r²SCAN", "program": "dft", "energy_above_hull_meV_per_atom": 129, "magnetic_order": "none"}, "notes_on_the_results": {"notes": ["The plasma frequency is 4.96 eV along c, 4.43 along b and 3.48 along a, with a root mean square of 4.34. On their own k-mesh, these sums have 0.37 states per eV and atom at the Fermi level.", "The resistivity times λ is 17.2 × 10⁻¹⁶ Ω m² along c, 19.4 along b and 27.9 along a, with a harmonic mean of 20.6."]}, "run_times": {"this_property": ["r²SCAN single point with band energies, 9 runs (14 atoms, 135 k-points): from 16 s (bands at 44 k-points) to 91 s (bands at 1,642 k-points) on 16 vCPUs, summing to 7.1 min.", "BoltzTraP2, band interpolation and Boltzmann transport, 5 runs (14 atoms, 7 bands): from 5 s (44 irreducible k-points) to 37 s (1,642 irreducible k-points) on 4 vCPUs, summing to 67 s.", "Together these used 2.0 vCPU-hours."]}}